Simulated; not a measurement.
{"conductor": "TiSi (FeB type)", "space_group": "Pnma (62)", "shape": "a free-standing (100) film with both faces ending in Ti that, as cut, lies 0.86 Å above the next layer, of Si", "atoms_in_the_bare_cut's_repeat": "Ti8Si8", "nominal_thickness_nm_at_r²SCAN's_lattice": 1.3, "series": ["The (100) films of TiSi (FeB type) with both faces ending in Ti that, as cut, lies 0.86 Å above the next layer, of Si", "Conductors' bare films of about 1.15 nm in thickness"], "about": "The ballistic conductance counts the channels that are open along the current, with the atoms at rest. It's the most that this perfect periodic structure could pass, with ideal contacts, and isn't a resistivity: a real line conducts far less once it's longer than a mean free path, and roughness can scatter its surface's states most.", "method": "Plane-wave PAW DFT in VASP, in r²SCAN, PBEsol and RPBE, at 450 eV, with the datasets Si and Ti_pv, about 15 Å of vacuum and no dipole correction. The structure is r²SCAN's, and in PBEsol and RPBE it's scaled evenly to that method's own bulk volume, without being relaxed again. The self-consistent run, which gives the work function, has a Gaussian smearing of 0.06 eV, and k-points that span 60 Å or more. In its fixed potential we took the bands and their slopes at 1377 k-points in r²SCAN, on a mesh that is 4 times as fine near the Fermi level. Our own script then continued each level linearly across its cell of that mesh, found the chemical potential at 300 K, and averaged the number of open channels over the electrons' energies. The bulk's values are calculated likewise, along the same direction. The nominal thickness is that of a layer that holds the conductor's atoms at the bulk's mean volume for an atom. The excess energy is at 0 K, over as much of the bulk crystal as its atoms make. 1 fΩ m² is 10⁻¹⁵ Ω m², and one quantum is 77.5 µS.", "structure_found_by": "It's a flat cut through the crystal. It keeps r²SCAN's bulk lattice along its plane, in the shortest repeat. PBEsol relaxed all its atoms, both as cut and from a shaken start with no symmetry. The shaken one ended no lower, to within 6 meV, so r²SCAN then relaxed the other. Longer repeats and other packings weren't searched, so it needn't be the lowest form, and a real film might reconstruct or break up. r²SCAN's relaxation has 0.1 eV of smearing, and k-points that span 40 Å or more. With those it also tried a start with parallel moments and one with mixed signs. No moment of 0.1 μB stayed that lowers the cell by 3 meV, so the final runs start with no spin.", "tests": "Our sums gave free electrons' exact conductance within 1% in one, two and three dimensions, but they can miscount at a node or a small gap, usually upwards, unless the mesh there is very fine. Several metals' bulk conductances are within about 1% of those that a second code, our DFT code, gave by another method, and CoSi's and CuAl2's within 3%. A finer mesh moved most tested bulks' by at most about 1%. In seven films, of Cu, Ru, Mo, NiAl, MoP, CoSi and NbAs, a cutoff of 600 eV, 5 Å more vacuum, denser k-points or a finer mesh for the bands moved r²SCAN's conductance by at most 1.1%, its excess energy by 0.4% and its work function by 0.03 eV (0.7%). ", "lab_check": "The conductance hasn't been checked against measurements. The work functions missed our check, on 24 clean faces of ten elements, in films of 1.5 nm or more, against Derry, Kern and Worth's recommended values (as arXiv:1902.07811 quotes them). On average r²SCAN's were 0.28 eV (5.9%) off, PBEsol's 0.20 eV (4.2%) and RPBE's 0.41 eV (8.7%), mostly too low, where our mark was 5%. Their changes between faces were 38 to 43% off, against a mark of 35%, though about 89% had the right sign.", "doubts": ["Some of these results are doubtful; see the notes after them."], "results": {"r²SCAN": {"ballistic_conductance_along": {"[010]": {"in_quanta_of_2e2_over_h_per_nm_of_width": 2.11, "per_area_of_the_cross_section_per_fOhm_m2": 0.125, "the_bulk's_per_fOhm_m2": 0.251, "over_the_bulk's": 0.499, "quanta_with_the_chemical_potential_shifted_by_eV": {"-0.2": 5.78, "-0.1": 4.51, "+0.1": 3.57, "+0.2": 5.38}, "conductivity_over_the_bulk's_if_all_states_had_one_lifetime": 0.242}, "[001]": {"in_quanta_of_2e2_over_h_per_nm_of_width": 2.94, "per_area_of_the_cross_section_per_fOhm_m2": 0.175, "the_bulk's_per_fOhm_m2": 0.232, "over_the_bulk's": 0.755, "quanta_with_the_chemical_potential_shifted_by_eV": {"-0.2": 5.89, "-0.1": 5.3, "+0.1": 4.34, "+0.2": 6.6}, "conductivity_over_the_bulk's_if_all_states_had_one_lifetime": 0.463}}, "density_of_states_at_the_chemical_potential_per_eV_and_atom_of_the_conductor": 0.278, "the_bulk's_density_of_states": 0.239, "work_function_eV": 2.88, "excess_energy_eV_per_atom": 0.349, "excess_energy_per_nominal_surface_J_m2": 2.47}, "PBEsol": {"lengths_scaled_by": 0.9945, "ballistic_conductance_along": {"[010]": {"in_quanta_of_2e2_over_h_per_nm_of_width": 2.59, "per_area_of_the_cross_section_per_fOhm_m2": 0.155, "the_bulk's_per_fOhm_m2": 0.263, "over_the_bulk's": 0.59, "quanta_with_the_chemical_potential_shifted_by_eV": {"-0.2": 5.21, "-0.1": 4.54, "+0.1": 3.96, "+0.2": 5.2}, "conductivity_over_the_bulk's_if_all_states_had_one_lifetime": 0.276}, "[001]": {"in_quanta_of_2e2_over_h_per_nm_of_width": 3.37, "per_area_of_the_cross_section_per_fOhm_m2": 0.202, "the_bulk's_per_fOhm_m2": 0.245, "over_the_bulk's": 0.821, "quanta_with_the_chemical_potential_shifted_by_eV": {"-0.2": 5.59, "-0.1": 5.63, "+0.1": 4.7, "+0.2": 6.51}, "conductivity_over_the_bulk's_if_all_states_had_one_lifetime": 0.459}}, "density_of_states_at_the_chemical_potential_per_eV_and_atom_of_the_conductor": 0.377, "the_bulk's_density_of_states": 0.261, "work_function_eV": 3.0, "excess_energy_eV_per_atom": 0.366, "excess_energy_per_nominal_surface_J_m2": 2.61}, "RPBE": {"lengths_scaled_by": 1.0103, "ballistic_conductance_along": {"[010]": {"in_quanta_of_2e2_over_h_per_nm_of_width": 2.34, "per_area_of_the_cross_section_per_fOhm_m2": 0.138, "the_bulk's_per_fOhm_m2": 0.252, "over_the_bulk's": 0.546, "quanta_with_the_chemical_potential_shifted_by_eV": {"-0.2": 5.35, "-0.1": 4.64, "+0.1": 3.88, "+0.2": 5.06}, "conductivity_over_the_bulk's_if_all_states_had_one_lifetime": 0.26}, "[001]": {"in_quanta_of_2e2_over_h_per_nm_of_width": 3.2, "per_area_of_the_cross_section_per_fOhm_m2": 0.188, "the_bulk's_per_fOhm_m2": 0.235, "over_the_bulk's": 0.801, "quanta_with_the_chemical_potential_shifted_by_eV": {"-0.2": 5.61, "-0.1": 5.52, "+0.1": 4.76, "+0.2": 6.48}, "conductivity_over_the_bulk's_if_all_states_had_one_lifetime": 0.473}}, "density_of_states_at_the_chemical_potential_per_eV_and_atom_of_the_conductor": 0.358, "the_bulk's_density_of_states": 0.273, "work_function_eV": 2.81, "excess_energy_eV_per_atom": 0.308, "excess_energy_per_nominal_surface_J_m2": 2.13}}, "agreement_on_the_conductance_per_area": {"[010]": {"range_across_methods_as_percent_of_their_mean": 21, "it_is": "below the bulk's in every method"}, "[001]": {"range_across_methods_as_percent_of_their_mean": 14, "it_is": "below the bulk's in every method"}}, "inside_the_film": {"about": "In r²SCAN. The shares of the conductance along [010] weigh each state by its projections on the atoms' spheres, which favour d orbitals.", "layers": 16, "spacings_of_the_top_layers_in_the_bulk_and_here_A": [[0.859, 0.322], [0.573, 0.774], [0.859, 0.841]], "percent_of_the_conductance_by_layer_from_the_top": [["Ti", 17.0], ["Si", 0.8], ["Si", 0.8], ["Ti", 10.7], ["Ti", 9.4], ["Si", 0.5], ["Si", 0.5], ["Ti", 10.3], ["Ti", 10.3], ["Si", 0.5], ["Si", 0.5], ["Ti", 9.4], ["Ti", 10.7], ["Si", 0.8], ["Si", 0.8], ["Ti", 17.0]]}, "structure_in_r²SCAN": {"repeat_A": [[3.633, 0.0, 0.0], [0.0, 4.9922, 0.0]], "currents'_directions": {"[010]": [1.0, 0.0, 0.0], "[001]": [0.0, 1.0, 0.0]}, "atoms_A": [["Ti", 2.725, 4.416, 7.865], ["Si", 2.725, 6.848, 8.187], ["Si", 0.908, 3.158, 8.961], ["Ti", 0.908, 5.59, 9.802], ["Ti", 2.725, 3.13, 10.778], ["Si", 2.725, 5.693, 11.624], ["Si", 0.908, 4.265, 12.212], ["Ti", 0.908, 1.846, 13.06], ["Ti", 2.725, 4.342, 14.04], ["Si", 2.725, 6.761, 14.888], ["Si", 0.908, 3.197, 15.476], ["Ti", 0.908, 5.626, 16.322], ["Ti", 2.725, 3.094, 17.298], ["Si", 2.725, 5.654, 18.139], ["Si", 0.908, 4.352, 18.913], ["Ti", 0.908, 1.92, 19.235]]}, "notes_on_the_results": {"doubts": ["In r²SCAN, PBEsol and RPBE the conductance changes by over half within 0.1 eV of the chemical potential, so a small error in the levels would move it much."]}, "run_times": ["r²SCAN relaxation of a bulk crystal, in VASP, 2 runs (8 atoms): 117 to 236 s each on 16 vCPUs (AMD EPYC).", "r²SCAN bands of a bulk crystal, in VASP (8 atoms): 3,842 s on 32 vCPUs (AMD EPYC).", "PBEsol relaxation of a bulk crystal, in VASP, 2 runs (8 atoms): 34 to 178 s each on 16 vCPUs (Intel Xeon).", "PBEsol bands of a bulk crystal, in VASP (8 atoms): 1,099 s on 32 vCPUs (AMD EPYC).", "RPBE relaxation of a bulk crystal, in VASP, 2 runs (8 atoms): 49 to 155 s each on 16 vCPUs (AMD EPYC, Intel Xeon).", "RPBE bands of a bulk crystal, in VASP (8 atoms): 1,544 s on 32 vCPUs (AMD EPYC).", "PBEsol relaxation of a film, in VASP, 2 runs (16 atoms): 901 to 913 s each on 16 vCPUs (AMD EPYC, Intel Xeon).", "r²SCAN relaxation of a film, in VASP (16 atoms): 1,398 s on 16 vCPUs (AMD EPYC).", "r²SCAN single point of a film, in VASP, 2 runs (16 atoms): 1,237 to 1,362 s each on 16 vCPUs (AMD EPYC).", "r²SCAN bands of a film, in VASP (16 atoms): 11,223 s on 16 vCPUs (AMD EPYC).", "r²SCAN single point of a bulk crystal, in VASP (8 atoms): 477 s on 16 vCPUs (Intel Xeon).", "PBEsol bands of a film, in VASP (16 atoms): 3,999 s on 16 vCPUs (AMD EPYC).", "PBEsol single point of a bulk crystal, in VASP (8 atoms): 297 s on 16 vCPUs (AMD EPYC).", "RPBE bands of a film, in VASP (16 atoms): 5,953 s on 16 vCPUs (AMD EPYC).", "RPBE single point of a bulk crystal, in VASP (8 atoms): 229 s on 16 vCPUs (AMD EPYC)."]}